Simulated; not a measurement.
{"formula": "Mg2Ge", "space_group": "Pnma", "property": "Bader charges", "method": {"name": "r²SCAN, with Bader's analysis of the density", "program": "our DFT code", "known_error": "In our tests on over 100 crystals, our DFT code's and VASP's mean charges of an element differed by 0.01 e in the median, and by about 0.3 e at most, in perchlorates, where our DFT code's match a calculation with all the electrons."}, "notes": ["A Bader charge is not an oxidation state: in a salt it's usually smaller, and in an alloy it also counts how the atoms share the space.", "Our own script averages the atoms' charges, and gives any maximum of the density on a bond between two like atoms of a non-metal or metalloid to those atoms.", "Electrons between the atoms, as in an electride, count as an atom's unless the density has a maximum there."], "structure": {"cell": {"a": 7.049, "b": 4.221, "c": 8.043}, "sites": [["Mg", "4c", 0.0312, 0.25, 0.1659], ["Mg", "4c", 0.1399, 0.25, 0.5617], ["Ge", "4c", 0.2524, 0.25, 0.8761]], "relaxed_in": "r²SCAN", "starting_structure": "a calculated one from the Open Quantum Materials Database"}, "values": {"mean_charges_e": {"Mg": 1.54, "Ge": -3.08}, "mean_basin_volumes_Å3": {"Mg": 7.1, "Ge": 45.6}}, "ground_state": {"method": "r²SCAN", "program": "our DFT code", "energy_above_hull_meV_per_atom": 93, "magnetic_order": "none"}, "notes_on_the_results": {"notes": ["The remaining notes are on the crystal's structure and ground state.", "The crystal lies 93 meV per atom above another structure of this formula, a measured one (COD 9009014) in space group Fm-3m."]}, "run_times": {"this_property": ["Our DFT code, r²SCAN single point with Bader charges (12 atoms, 360 k-points): 30 s on 4 vCPUs (AMD EPYC)."]}}